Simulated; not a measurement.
{"formula": "Sr2MgHfS5", "space_group": "Cmc2_1", "property": "large polarons", "method": {"name": "r²SCAN, by Fröhlich's model and Feynman's solution of it, from the band masses, the Born charges and the vibrations at Γ", "program": "dft", "known_error": "In our tests on six simple semiconductors and halides, the electrons' coupling lay within 20% of the value that follows from measurements in five (listed by Devreese, arXiv:cond-mat/0004497) and was half of it in CuCl (whose measured phonon we took from memory), and holes, edges of d or f bands and compounds of Pb, Bi or Po weren't tested."}, "notes": ["Spin–orbit coupling is left out. Where an edge is made of the levels of Hf, other than s levels, it can change that carrier's mass severalfold, and the other values change with the mass.", "Masses are in electron masses, at the polar phonons' energy from each band edge, and α is the Fröhlich coupling. The model leaves out short-range forces, which can trap a carrier whatever its α.", "Here k is in the reciprocal vectors of the cell that is given.", "The remaining notes are on the crystal's structure and ground state.", "The gap in r²SCAN is typically 20 to 30% too narrow, by our tests."], "values": {"electron_frohlich_coupling": 2.56, "electron_polaron_binding_meV": 82, "electron_polaron_mass_m_e": 1.2, "hole_frohlich_coupling": 2.83, "hole_polaron_binding_meV": 91, "hole_polaron_mass_m_e": 1.7, "mean_longitudinal_polar_phonon_meV": 30}, "structure": {"cell": {"a": 3.923, "b": 16.845, "c": 12.875}, "sites": [["Sr", "4a", 0, 0.0937, 0], ["Sr", "4a", 0, 0.1306, 0.361], ["Mg", "4a", 0, 0.4461, 0.2183], ["Hf", "4a", 0, 0.2198, 0.6417], ["S", "4a", 0, 0.0684, 0.6105], ["S", "4a", 0, 0.2722, 0.0058], ["S", "4a", 0, 0.2992, 0.271], ["S", "4a", 0, 0.3656, 0.6694], ["S", "4a", 0, 0.4988, 0.8873]], "relaxed_in": "r²SCAN", "starting_structure": "a calculated one from the Alexandria database"}, "ground_state": {"method": "r²SCAN", "program": "dft", "energy_above_hull_meV_per_atom": 41, "magnetic_order": "none"}, "notes_on_the_results": {"notes": ["ε∞ is 5.34 and ε₀ is 22.3, and 1/ε∞ − 1/ε₀, as a mean over directions, is 0.139. The longitudinal polar modes that screen most lie between 15 and 48 meV. One mean stands for them only roughly.", "Electrons, at the zone-boundary point k = (0, 1, 0): the conductivity mass is 0.54, and α uses ⟨√m⟩² = 0.75. Summed over the polar modes, α is 2.56, and with a mean phonon of 31 meV the length √(ħ/2mω) is 12.8 Å. The polaron is bound by 81.7 meV, and its mass is 1.2. With the band's anisotropy, the coupling is taken to add to the polaron's mass as α = 3.66 would in a round band. By direction and band, the masses run from about 0.23 to 2.9 or more, so one mass stands for them only roughly.", "Holes, at Γ: the conductivity mass is 0.74, and α uses ⟨√m⟩² = 0.89. Summed over the polar modes, α is 2.83, and with a mean phonon of 31 meV the length √(ħ/2mω) is 11.7 Å. The polaron is bound by 91.3 meV, and its mass is 1.7. With the band's anisotropy, the coupling is taken to add to the polaron's mass as α = 3.70 would in a round band. By direction and band, the masses run from about 0.32 to 1.8 or more, so one mass stands for them only roughly."]}, "run_times": {"this_property": ["r²SCAN DFPT Γ-point phonons, permittivity and Born charges with their ground state (18 atoms, 81 k-points, further k-points of its own for the field's response): 2.6 min on 16 vCPUs (AMD EPYC).", "r²SCAN single point with band energies, 2 runs (18 atoms, 24 k-points, bands at 56 k-points): 18 to 26 s each on 16 vCPUs.", "Together these used 53 vCPU-minutes."]}}